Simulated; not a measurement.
{"formula": "Ba2Bi2O5", "space_group": "P2_1/c", "property": "point defect", "of": {"defect": "Ni on Bi's site"}, "method": {"name": "HSE06 supercell at one k-point, with the atoms relaxed from where r²SCAN left them after a search in PBEsol, and corrected for its size, with r²SCAN's changes of energy in a larger supercell of 108 atoms", "program": "VASP 6.6.1, with our DFT code for the band gap and the permittivities, and pydefect 0.10.1 for the correction", "known_error": "Twelve levels of V to Ni in five semiconductors, none an oxide or halide, lay 0.2 eV too near the valence band on average and up to 0.75; those tests had no larger supercell and no relaxation in the hybrid."}, "notes": ["Charges from +3 to −3 were calculated, in a supercell of 54 atoms whose images lie 9.7 Å apart. There, at one mean-value k-point, away from Γ, VASP relaxed 47 defect structures with PBEsol, and then, with r²SCAN, the best at each charge that the defect held. A relaxation stops, often at its first step in the second functional, once it is predicted to gain under 4 meV more in the first or 8 meV in the second, and that gain is counted. One that runs out of steps may have up to 50 meV left. The size correction (after Kumagai and Oba) uses a static permittivity of 16 to 69 by axis.", "The remaining notes are on the crystal's structure and ground state.", "With spin–orbit coupling a gap in r²SCAN is usually too narrow, so it needn't be nearer the real one than the gap without."], "caution": "Some of these results are doubtful; see the notes after them.", "structure": {"cell": {"a": 7.415, "b": 7.543, "c": 6.167, "beta": 100.4}, "sites": [["Ba", "4e", 0.3664, 0.0759, 0.2243], ["Bi", "4e", 0.1293, 0.6199, 0.2298], ["O", "2a", 0, 0, 0], ["O", "4e", 0.3089, 0.7313, 0.961], ["O", "4e", 0.3138, 0.0874, 0.7567]], "relaxed_in": "r²SCAN", "starting_structure": "a calculated one from the Materials Project"}, "values": {"host_band_gap_eV": 3.01, "stable_charges": [3, 0, -1, -2], "transition_levels": [{"charges": "+3/0", "above_valence_band_eV": 0.37, "below_conduction_band_eV": 2.64}, {"charges": "0/-1", "above_valence_band_eV": 0.96, "below_conduction_band_eV": 2.05}, {"charges": "-1/-2", "above_valence_band_eV": 2.75, "below_conduction_band_eV": 0.26}], "capture_of_a_carrier": {"charge_before": 0, "captures": "electron", "zero_phonon_line_eV": 2.05, "relaxation_energy_eV": 1.3, "mean_phonon_energy_meV": 53, "huang_rhys_factor": 24.4, "classical_barrier_to_nonradiative_capture_eV": 0.11, "emission_peak_if_radiative_eV": 0.75, "emission_width_at_300_K_eV": 0.7}}, "ground_state": {"method": "r²SCAN", "program": "our DFT code", "energy_above_hull_meV_per_atom": 0, "magnetic_order": "none"}, "notes_on_the_results": {"notes": ["VASP then relaxed the perfect cell and seven of the defect's structures in HSE06, on the same lattice. The perfect cell's atoms moved by up to 0.03 Å, which gained 0.07 eV, and the defect's structures were given the same moves beforehand. The valence-band top is the perfect cell's highest level, moved by r²SCAN's step from its k-point to the true top. The gap of 3.01 eV is HSE06's by our DFT code on r²SCAN's structure, plus the 0.07 eV by which relaxing widened it at the cell's k-point. These values leave out spin–orbit coupling, which narrows the ground state's gap by 0.12 eV.", "With r²SCAN, VASP also relaxed the states that are stable or nearly so in a larger supercell, of 108 atoms whose images lie 12.9 Å apart, and corrected them likewise. That changed their energies by −0.09 eV at +3, +0.06 eV at +2, 0.00 eV at +1, +0.01 eV at 0, −0.03 eV at −1, +0.04 eV at −2 and +0.02 eV at −3. HSE06 wasn't run in that cell, and its energies at those charges are given the same changes.", "As the Fermi level rises through the gap, the defect's charge goes from +3 to 0, then −1, then −2. (+3/0) lies 0.37 eV above the valence-band top and 2.64 eV below the conduction-band bottom. It takes more than one electron at once (negative U), and there the charge +2 lies 0.11 eV higher and +1 lies 0.21 eV higher. (0/−1) lies 0.96 eV above the valence-band top and 2.05 eV below the conduction-band bottom. (−1/−2) lies 2.75 eV above the valence-band top and 0.26 eV below the conduction-band bottom.", "Counting from the valence-band top, the study from r²SCAN's energies, in HSE06's gap of 2.94 eV on r²SCAN's structure, has (+3/+1) at 0.39 eV; (+1/0) at 0.75 eV; (0/−1) at 1.35 eV; (−1/−2) at 2.57 eV; (−2/−3) at 2.89 eV.", "At a charge of −1, with two unpaired electrons and 86% of the atoms' spin on one Ni, it has 4 O at 1.91 to 2.14 Å, where Bi had 4 O at 2.06 to 2.45 Å, and lies 0.4 Å off the site. At a charge of −2, with one unpaired electron and 87% of the atoms' spin on one Ni, it has 2 O at 1.76 to 1.79 Å, where Bi had 4 O at 2.06 to 2.45 Å (of which 2 O are now 3.06 to 3.82 Å away), and lies 1.2 Å off the site, and one O atom has moved 0.8 Å off its site. At a charge of 0, with three unpaired electrons and 68% of the atoms' spin on one Ni, it has 4 O at 1.78 to 1.97 Å, where Bi had 4 O at 2.06 to 2.45 Å, and lies 0.5 Å off the site, and one O atom has moved 0.8 Å towards the defect's site. At a charge of +3, it has 5 O at 1.77 to 1.88 Å, where Bi had 4 O at 2.06 to 2.45 Å, and lies 0.6 Å off the site, and 2 O atoms have moved 1.0 to 1.3 Å towards the defect's site.", "The defect's own relaxation in HSE06 gained 0.07 eV at +3, 0.07 eV at +2, 0.08 eV at +1, 0.05 eV at 0, 0.06 eV at −1, 0.06 eV at −2 and 0.07 eV at −3.", "At a charge of 0 the defect can capture an electron from the conduction-band bottom, which frees 2.05 eV. The atoms then move, by 5.8 amu^½ Å in mass-weighted distance, and give 1.30 eV to phonons, so the emission peaks at 0.75 eV. Of that relaxation, 0.36 eV is the correction for the cell's size, mostly for the ions' polarisation beyond it. The motion and its forces are only those within the cell. By the forces that set off that motion, the phonons' mean energy is 53 meV, and so the Huang–Rhys factor is 24. That makes the band 0.62 eV wide at half its height in the cold, and 0.70 eV at 300 K. The two states' parabolas cross 0.11 eV up, which is the classical barrier to capture without light. Any error in HSE06's gap passes into these energies. Stiff modes rule the phonons' mean energy, so the Huang–Rhys factor is a lower bound. This isn't the light of a transition within Ni's own d or f shells, which wasn't calculated. In our one test, HSE06 put the emission of C in GaN 0.6 eV too low.", "At a charge of +3 at least one starting structure didn't settle, or rearranged the whole cell, and is left out. Where Ni has a partly filled d or f shell, its levels are less sure, since its starting structures and spins are r²SCAN's, and a hybrid too can misplace such a shell. That near the conduction-band bottom, and at so high a charge, (−1/−2) may not lie in the gap at all, given the error of the correction for the cell's size.", "Places off the site weren't searched at a charge of −1, and so small an ion may lie lower at one. Only the nearest neighbours are listed, so longer bonds may be left out.", "In the study in r²SCAN, the last hole at a charge of +3 is bound hardly more deeply, if at all, than one that traps itself in the perfect crystal, which gains 0.38 eV with its self-interaction avoided. So it may belong or pass to the host, and that charge may not be stable. In such a compound of Bi, HSE06's gap may be too wide as well as too narrow, and the levels' depths err with it.", "The remaining notes are on the crystal's structure and ground state.", "Learned potentials relaxed some other structures of this formula and put them higher, and DFT didn't calculate them, so one may still be lower.", "Without spin–orbit coupling, a wide gap in r²SCAN of an oxide of Bi is typically within about 10% of the measured edge of absorption."]}, "run_times": {"this_property": ["Our DFT code, r²SCAN single point (18 atoms, 36 k-points): 12 s on 4 vCPUs (AMD EPYC).", "Our DFT code, HSE06 single point with band energies (18 atoms, 36 k-points, bands at 6 k-points): 2.6 min on 16 vCPUs (AMD EPYC).", "Our DFT code, r²SCAN single point with band energies (18 atoms, 60 k-points, bands at 4 k-points): 21 s on 4 vCPUs (AMD EPYC).", "Our DFT code, r²SCAN DFPT Γ-point phonons, permittivity and Born charges with their ground state (18 atoms, 48 k-points, further k-points of its own for the field's response): 74 s on 16 vCPUs (AMD EPYC).", "Our DFT code, r²SCAN DFPT Γ-point phonons with their ground state (18 atoms, 160 k-points): 1.9 min on 16 vCPUs (AMD EPYC).", "pydefect, finite-size charge corrections, 64 runs: 2 to 4 s each on 4 vCPUs, summing to 2.6 min.", "Its runs, timed or not, include those on the perfect crystal, and the semilocal search for the defect's structures."]}}